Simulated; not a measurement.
{"formula": "AgCrHfS4", "space_group": "Cm", "property": "magnetic ground state among collinear orders", "method": {"name": "r²SCAN", "program": "dft", "known_error": "On insulators without a U in our tests, it told rightly whether a magnet has a net moment or is an antiferromagnet in 124 of 135, missed measured ordered moments by 0.4 μB on average, and gave an order to 9 of 22 that really have none. Its competing phases and elements may have used one too. Put on one zero, their energies agreed within 0.13 meV per atom in nine of ten, but about one magnetic run in fifty ended in another state."}, "notes": ["The moments are spins alone, and a site's is that within a sphere whose radius is about 0.4 of its atom's shortest bond.", "A label such as S3 counts that element's sites, in the structure's order.", "The values with spin–orbit coupling rest on a further run, with no atom moved and the spins started along c. All the others leave it out."], "caution": "Some of these results are doubtful; see the notes after them.", "values": {"magnetic_order": "antiferromagnetic", "kind_of_order_is_decided_in_this_method": true, "net_moment_μB_per_formula_unit": 0.0, "site_moments_μB": {"Cr": [2.76, -2.76], "S3": [0.04, -0.04]}, "with_spin_orbit": {"sizes_of_spin_moments_μB": {"Cr": 2.76}}, "without_it_on_the_same_k_points": {"sizes_of_spin_moments_μB": {"Cr": 2.76}}, "list_of_orders": [{"order": "the ground state's order (spins opposed in none of the Cr–Cr pairs at 3.60 Å, all at 6.13 Å and all at 7.26 Å)", "energy_meV_per_magnetic_atom": -7.1}, {"order": "spins opposed in none of the Cr–Cr pairs at 3.60 Å, all at 6.13 Å and half at 7.26 Å", "energy_meV_per_magnetic_atom": -7.0}, {"order": "spins opposed in none of the Cr–Cr pairs at 3.60 Å, all at 6.13 Å and none at 7.26 Å", "energy_meV_per_magnetic_atom": -7.0}, {"order": "spins opposed in none of the Cr–Cr pairs at 3.60 Å, none at 6.13 Å and all at 7.26 Å", "energy_meV_per_magnetic_atom": -0.5}, {"order": "parallel spins", "energy_meV_per_magnetic_atom": 0}, {"order": "spins opposed in all of the Cr–Cr pairs at 3.60 Å, none at 6.13 Å and half at 7.26 Å", "energy_meV_per_magnetic_atom": 13.6}]}, "structure": {"cell": {"a": 14.418, "b": 3.602, "c": 6.129, "beta": 116.98}, "sites": [["Ag", "2a", 0, 0, 0], ["Cr", "2a", 0.2532, 0, 0.2894], ["Hf", "2a", 0.7467, 0, 0.767], ["S", "2a", 0.135, 0, 0.4822], ["S", "2a", 0.358, 0, 0.0694], ["S", "2a", 0.6464, 0, 0.0186], ["S", "2a", 0.8591, 0, 0.5501]], "relaxed_in": "r²SCAN", "starting_structure": "a calculated one from the Materials Project"}, "ground_state": {"method": "r²SCAN", "program": "dft", "energy_above_hull_meV_per_atom": 27}, "notes_on_the_results": {"notes": ["By their coarse meshes of k-points, the list's energies can be several meV off.", "Another structure of this formula, one from the Materials Project in space group Imma, lies 23 meV per atom below the crystal.", "Spins are parallel out to 3.60 Å, and opposed in all of the Cr–Cr pairs at 6.13 Å and in all at 7.11 Å. The spins form alternating (001) layers, 5.5 Å apart.", "This is the lowest state found from nine collinear starts. The list's distances and energies, per Cr, are from rougher runs with fewer k-points, on the structure relaxed from parallel spins. With the full k-points, and relaxed only where that promised a gain, this state lies 7.1 meV per Cr below parallel spins. Relaxing this order promised next to no gain, so its structure is the one to which the parallel start relaxed. The list leaves out further states, from +4.5 up.", "Without a U, the gap in r²SCAN of a compound with moments on an open d shell can be several times too narrow."]}}